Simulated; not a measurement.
{"formula": "Co3NbO8", "space_group": "Cc", "property": "orbital make-up of the electronic states", "method": {"name": "r²SCAN+U (U = 2.3 eV on Co), with Löwdin's projections of the states", "program": "our DFT code", "known_error": "In our tests on eleven compounds of Cr to Ni, VASP's U, which acts on other orbitals than our DFT code's, gave the d states 1 to 9 points more of the valence edge, in one made the lowest empty state another band's, and moved the d states' centre up by up to 0.4 eV and the anion's p down by up to 0.6 in the five where those were compared, while another choice of orbitals often changes a share by 10 to 60% of itself."}, "notes": ["Our DFT code projects the states on free atoms' orbitals, made orthogonal by Löwdin's method, and our own script averages over energy, so counts and shares are approximate.", "A shell's centre is the mean energy of the middle 80% of its filled states, over all its element's atoms, and its marks are the means around their 10% and 90% points. Its count includes its share of the bonds, so a formally empty shell has one too.", "What a shell has below the lowest energy that is counted, as in the 2s bands of N, O and F, is left out, so its count can be short.", "Energies are from the valence-band top, and states are counted down to −12 eV. A shell may have gaps between its marks, so its centre is a mean and needn't be a level. Weight in a distant band can pull a mark far out, and the centre too.", "The U lowers the filled states of the shell that it acts on and raises the empty ones, so these figures depend on its size.", "The shares of the highest filled and the lowest empty state are means over any states that are degenerate with them. Those within 0.3 eV can differ, since a flatter band nearby can outweigh that state.", "The rest of the states lies in shells that aren't named, such as most elements' outer s, or in no orbital, as between the atoms. Most metals' empty p shells aren't projected on, so their neighbours' counts and shares take in part of that weight.", "The remaining notes are on the crystal's structure and ground state.", "In our tests on oxides, the gap in r²SCAN with a U missed measured ones by 0.5 eV on average, and was about as often too wide as too narrow.", "r²SCAN+U can choose the wrong magnetic order, or give one to a crystal that really has none."], "caution": "The crystal's structure or ground state is in some doubt; see the notes after the results.", "values": {"filled_shells": {"Co 3d": {"electrons_per_atom": 7.0, "centre_eV": -3.07, "lower_mark_eV": -5.8, "upper_mark_eV": -0.6}, "Nb 4d": {"electrons_per_atom": 2.5, "centre_eV": -4.22, "lower_mark_eV": -6.1, "upper_mark_eV": -1.4}, "O 2p": {"electrons_per_atom": 4.8, "centre_eV": -3.13, "lower_mark_eV": -5.7, "upper_mark_eV": -0.7}}, "shares_within_0.3_eV_of_the_valence_band_top_percent": {"O 2p": 55, "Co 3d": 42, "Nb 4d": 1, "the rest": 2}, "shares_within_0.3_eV_of_the_conduction_band_bottom_percent": {"Co 3d": 70, "O 2p": 23, "Nb 4d": 5, "the rest": 2}, "shares_of_the_highest_filled_state_percent": {"O 2p": 60, "Co 3d": 38, "Nb 4d": 1, "the rest": 1}, "shares_of_the_lowest_empty_state_percent": {"Co 3d": 65, "O 2p": 28, "Nb 4d": 4, "the rest": 3}}, "structure": {"cell": {"a": 5.659, "b": 9.698, "c": 9.093, "beta": 90.23}, "sites": [["Co", "4a", 0, 0.087, 0], ["Co", "4a", 0.0051, 0.4129, 0.5001], ["Co", "4a", 0.2516, 0.1656, 0.5022], ["Nb", "4a", 0.2451, 0.337, 0.7834], ["O", "4a", 0.0057, 0.0781, 0.3878], ["O", "4a", 0.0333, 0.2542, 0.6194], ["O", "4a", 0.2491, 0.1661, 0.8884], ["O", "4a", 0.2515, 0.3274, 0.3965], ["O", "4a", 0.2537, 0.0001, 0.5994], ["O", "4a", 0.2595, 0.481, 0.6147], ["O", "4a", 0.4788, 0.2575, 0.6152], ["O", "4a", 0.496, 0.0799, 0.3845]], "relaxed_in": "r²SCAN+U (U = 2.3 eV on Co)", "starting_structure": "a calculated one from the Materials Project"}, "ground_state": {"method": "r²SCAN+U", "program": "our DFT code", "energy_above_hull_meV_per_atom": 164, "magnetic_order": "antiferromagnetic"}, "notes_on_the_results": {"notes": ["The remaining notes are on the crystal's structure and ground state.", "The electrons with a U may settle in several states, and this is the lowest that a search found in this cell."]}, "run_times": {"this_property": ["Our DFT code, r²SCAN+U single point with density of states (24 atoms, 75 k-points, 864-point k-mesh for the density of states, spin-polarised): 7.8 min on 16 vCPUs (AMD EPYC)."]}}